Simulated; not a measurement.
{"title": "HF breaking its H–F bond, on bare WC(0001), ending in W", "sort": "an etchant's dissociation", "process": "chemical etching, by neutral molecules or atoms in a vacuum, with no ions, light or solvent", "equation": "the surface + HF(g) → F (on 1 W) + H (on 3 W)", "notation": "A star marks an atom that is bound to the rest of the solid, a dot a dangling bond, and (g) one molecule or atom in the gas.", "surface": "bare WC(0001), ending in W.", "molecules": ["HF, hydrogen fluoride"], "series": [{"series": "A molecule breaks one of its bonds on a bare surface (the surface: bare WC(0001), ending in W)", "what_changes": "the etchant", "here": "HF"}, {"series": "A molecule breaks one of its bonds on a bare surface (the etchant: HF)", "what_changes": "the surface and its site", "here": "bare WC(0001), ending in W"}], "method": {"slab": "The slab was cut from the bulk crystal, with 7 atomic layers, and W outermost on both sides. The lowest 3 are held at the bulk's places. For this record DFT relaxed all but the 36 held atoms of the slab's 84 (W₄₈C₃₆), in a periodic cell of 10.07 by 10.07 Å at 120° (0.88 nm²) that is 22.5 Å high.", "dft": "Plane-wave PAW DFT, with a cutoff of 570 eV (around which the plane waves fade out), a 3×3 mesh of k-points centred on Γ, Gaussian smearing of 0.2 eV and a dipole correction. Each gas is one molecule in a box, at the same cutoff. Structures were converged on r²SCAN+rVV10's own forces, to 0.03 eV/Å unless a doubt says otherwise, by our optimiser, in which a learned potential only chooses the next point. Each energy is then a single point with a search for lower electronic states, magnetic ones included. The values in rev-vdW-DF2 and RPBE are such single points on r²SCAN+rVV10's structures, and not those methods' own minima or saddles. RPBE has no dispersion term, so can put a state that dispersion binds, as it does a large adsorbed molecule, far too high.", "search": "Paths were searched with the potential PET-MAD (PET-MAD-S 1.6, learned from r²SCAN without spin), with D3(BJ) added. From 1 choice of reacting atoms it relaxed 103 poses with the bonds half made, tried to climb from 9 of them to saddles, and drove the bonds from 10 other starts, and found 16 paths, repeats included. 2 of the lowest paths were then tried in DFT. The record gives one that runs downhill from the gas if there is one, and otherwise the lowest, preferring those without side reactions. Each saddle has a negative curvature in DFT, and was followed down on both sides. A lower path, or another reaction altogether, may exist. Any barrier between the gas and the path's start wasn't searched for in DFT. Beside those counts, a second search from 27 new starts, with another learned potential, offered DFT no further path. The lowest product was sought from poses of the whole gas, and then by 397 relaxations in another learned potential, with the fragments set down at random sites or as in like cases' products. DFT relaxed 4 of the forms that those searches gave. The times that are listed leave out those searches' runs on the potentials.", "zero_point_terms": "They are harmonic, from the vibrations of 9 atoms at and around the reacting bonds, with all the others held.", "warnings": "The optimiser's points go through the program's interface for dynamics, which can warn of a trajectory's energy whenever the search jumps to an unrelated structure. A real change of electronic state at a given structure shows against its single point, and is then listed as a doubt."}, "known_errors": ["This sort of step hasn't been checked against measurements. Where 17 saddles from the same search were set against experiments, mostly for small molecules on silicon and metals, r²SCAN+rVV10's energy from the gas was off by 0.38 eV on average (70% of their mean size), and too low in 16. In a related check of 14 measured bonds of H, O, Cl and I atoms to metals, r²SCAN+rVV10 overbound by a mean 12% (28% in the four with a halogen), where RPBE erred by 5%.", "In a random 44 steps with a whole barrier, a harder search from another seed moved that by a mean 0.04 eV (3%), and lowered no highest saddle by over 0.05 eV, but in two it found only a barrier 0.3 or 0.5 eV (5 or 48%) higher. Of eight with a partial or stray path, it lowered one by 1.05 eV (75% of those barriers' mean). Of 11 with no barrier, it gave a saddle in one. ", "Energies are electronic ones, extrapolated to no smearing, with no zero-point, thermal or entropy terms and no spin–orbit coupling. They hold for this slab and coverage, and the slab's size wasn't varied for this case."], "reacting_bonds": {"mechanism_searched": "One H–F bond parts. The halves were drawn towards open atoms of the surface, but are free to end anywhere, or to part further.", "site_and_mechanism": "with F drawn to W and H to W", "bonds_to_break": ["F85–H86"], "pairs_that_the_search_drew_together": ["W73–F85", "W74–H86"]}, "outcome": "One saddle was found on the path. The lowest product found is F (on 3 W) + H (on 3 W).", "values": [{"quantity": "barrier", "definition": "The energy of the saddle less that of the path's start.", "eV": {"r²SCAN+rVV10": 0.09, "rev-vdW-DF2": 0.06, "RPBE": 0.12}, "agreement": "The slab's 2 methods with dispersion span 0.03 eV.", "zero_point_term_to_add_eV": {"r²SCAN+rVV10": -0.12}}, {"quantity": "saddle's energy from the gas", "definition": "The energy of the saddle less that of the reactants apart. It's negative where the saddle lies below the gas's level.", "eV": {"r²SCAN+rVV10": -0.35, "rev-vdW-DF2": -0.3, "RPBE": 0.07}, "agreement": "The slab's 2 methods with dispersion agree on the sign, and span 0.05 eV, or 14% of r²SCAN+rVV10's value. RPBE, without dispersion, has the opposite sign to r²SCAN+rVV10.", "zero_point_term_to_add_eV": {"r²SCAN+rVV10": -0.09}}, {"quantity": "reverse barrier", "definition": "The energy of the saddle less that of the path's end.", "eV": {"r²SCAN+rVV10": 1.61, "rev-vdW-DF2": 1.59, "RPBE": 1.52}, "agreement": "The slab's 2 methods with dispersion span 0.02 eV, or 1% of r²SCAN+rVV10's value.", "zero_point_term_to_add_eV": {"r²SCAN+rVV10": -0.09}}, {"quantity": "adsorption energy", "definition": "The energy of the path's start less that of the reactants apart. It's negative where the gas binds, before it reacts. Only places near the reacting sites were searched.", "eV": {"r²SCAN+rVV10": -0.44, "rev-vdW-DF2": -0.36, "RPBE": -0.05}, "agreement": "The slab's 2 methods with dispersion agree on the sign, and span 0.08 eV, or 18% of r²SCAN+rVV10's value. RPBE, without dispersion, has the same sign as r²SCAN+rVV10.", "zero_point_term_to_add_eV": {"r²SCAN+rVV10": 0.02}}, {"quantity": "reaction energy", "definition": "The energy of the path's end less that of the reactants apart. It's negative where the step releases energy. The product is the minimum in which this path ends, and may not be the lowest.", "eV": {"r²SCAN+rVV10": -1.96, "rev-vdW-DF2": -1.9, "RPBE": -1.46}, "agreement": "The slab's 2 methods with dispersion agree on the sign, and span 0.06 eV, or 3% of r²SCAN+rVV10's value. RPBE, without dispersion, has the same sign as r²SCAN+rVV10.", "zero_point_term_to_add_eV": {"r²SCAN+rVV10": -0.01}}, {"quantity": "reaction energy to the lowest product found", "definition": "The energy of the same bond's splitting, to the lowest product of a separate search over sites and conformers, which a learned potential proposed and DFT relaxed. No path to that product was calculated. This case's series take this value. In it F85 is bonded to W83, W74 and W73; H86 is bonded to W82, W79 and W78.", "eV": {"r²SCAN+rVV10": -2.71, "rev-vdW-DF2": -2.32, "RPBE": -1.73}, "agreement": "The slab's 2 methods with dispersion agree on the sign, and span 0.39 eV, or 14% of r²SCAN+rVV10's value. RPBE, without dispersion, has the same sign as r²SCAN+rVV10."}], "rate_constants": {"about": "log₁₀ of rates in s⁻¹ over one saddle at one site, by harmonic transition-state theory. Each takes its method's energies, and r²SCAN+rVV10's quantum vibrations of the atoms that the zero-point terms cover, with those under 50 cm⁻¹ raised to that. The spread is that of the methods with dispersion. It isn't the whole error, since tunnelling, other paths, anharmonic motion and the other atoms' entropy are left out. None is given where a barrier is too low for the theory, or from a molecule that the method binds by under 3kT. They haven't been checked against measurements, and aren't rates of growth or etching.", "tables": [{"of": "Backwards from the path's end over the saddle.", "rates": [{"celsius": 25, "log10_per_second": {"r²SCAN+rVV10": -13.1, "rev-vdW-DF2": -12.9, "RPBE": -11.7}, "spread_in_decades": 0.2}, {"celsius": 250, "log10_per_second": {"r²SCAN+rVV10": -1.8, "rev-vdW-DF2": -1.7, "RPBE": -1.0}, "spread_in_decades": 0.1}, {"celsius": 600, "log10_per_second": {"r²SCAN+rVV10": 4.3, "rev-vdW-DF2": 4.4, "RPBE": 4.8}, "spread_in_decades": 0.1}]}]}, "notes": ["In the potential, 3 of the 16 paths that were found reached the product with no saddle."], "states": {"about": "All of these are r²SCAN+rVV10's, unless a key names another method. An atom's number is its place in the cell, and a bonded neighbour is any atom within about 1.3 times the sum of the covalent radii, which at a saddle can be a mere contact. Energies count from the surface before the step, with any arriving gas far away. An imaginary wavenumber is from DFT's curvature along a direction that the optimiser's model gave, so its size is a lower limit. Stiff vibrations are the harmonic ones above 1300 cm⁻¹, of the atoms around the reacting bonds alone. Where a molecule has no bound empty level, its LUMO is a state of its box. A d band's centre is taken from 10 eV below the Fermi level to 5 eV above. The dipole is the whole cell's, and is positive where its positive end is on top.", "in_order": [{"state": "the surface before the step", "is": "a minimum", "bonded_neighbours_Å": {"W73": "C71 2.16, C61 2.16, C70 2.16", "W74": "C63 2.16, C71 2.16, C62 2.16"}, "bader_charges_e": {"W73": 0.72, "W74": 0.72}, "work_function_eV": 5.17, "d_band_centres_from_the_fermi_level_eV": {"W73": -0.37, "W74": -0.37}, "dipole_e_Å": -0.01}, {"state": "the arriving gas", "is": "a molecule of HF", "lengths_Å": {"F85–H86": 0.92}, "stiff_vibrations_per_cm": [4095], "bonded_neighbours_Å": {"F85": "H86 0.92", "H86": "F85 0.92"}, "bader_charges_e": {"F85": -0.72, "H86": 0.72}, "homo_lumo_gap_eV": {"r²SCAN+rVV10": 9.73}}, {"state": "the path's start", "is": "a minimum", "energy_eV": -0.44, "lengths_Å": {"F85–H86": 0.96, "W73–F85": 2.38, "W74–H86": 2.91}, "stiff_vibrations_per_cm": [3197], "bonded_neighbours_Å": {"W73": "C61 2.16, C70 2.16, C71 2.18, F85 2.38", "W74": "C63 2.15, C71 2.16, C62 2.16", "F85": "H86 0.96, W73 2.38", "H86": "F85 0.96"}, "bader_charges_e": {"W73": 0.89, "W74": 0.68, "F85": -0.77, "H86": 0.66, "sum over the atoms from the gas": -0.11}, "work_function_eV": 5.13, "dipole_e_Å": 0.01}, {"state": "the saddle", "is": "a saddle", "energy_eV": -0.35, "lengths_Å": {"F85–H86": 1.15, "W73–F85": 2.21, "W74–H86": 2.39}, "imaginary_wavenumber_per_cm": 901, "bonded_neighbours_Å": {"W73": "H86 2.12, C61 2.17, C70 2.17, C71 2.19, F85 2.21", "W74": "C63 2.14, C71 2.16, C62 2.17", "F85": "H86 1.15, W73 2.21", "H86": "F85 1.15, W73 2.12"}, "bader_charges_e": {"W73": 1.03, "W74": 0.76, "F85": -0.71, "H86": 0.21, "sum over the atoms from the gas": -0.5}, "work_function_eV": 5.35, "dipole_e_Å": -0.1}, {"state": "the path's end", "is": "a minimum", "energy_eV": -1.96, "lengths_Å": {"F85–H86": 3.43, "W73–F85": 1.9, "W74–H86": 1.96}, "bonded_neighbours_Å": {"W73": "F85 1.90, C61 2.23, C70 2.23, C71 2.24", "W74": "H86 1.96, C63 2.14, C62 2.16, C71 2.17", "F85": "W73 1.90", "H86": "W74 1.96, W83 1.96, W75 2.00"}, "bader_charges_e": {"W73": 1.19, "W74": 0.93, "F85": -0.68, "H86": -0.56, "sum over the atoms from the gas": -1.25}, "work_function_eV": 5.34, "dipole_e_Å": -0.09, "other_bonds_since_the_reactants": "W75–H86 and W83–H86 formed"}]}, "structures": {"about": "Positions in Å of the reacting groups and the atoms that hold them, with the vacuum along +z. The minima and saddles are r²SCAN+rVV10's. The slab is periodic in its plane, so two bonded atoms may be printed a cell apart.", "the path's start": "C61 -0.85 4.36 13.11; C62 -0.84 7.27 13.10; C63 -3.36 8.72 13.10; C70 -3.35 2.91 13.11; C71 -3.35 5.81 13.12; W73 -2.51 4.35 14.50; W74 -2.52 7.28 14.46; W75 -5.04 8.72 14.46; W83 -5.05 5.83 14.46; F85 -2.65 4.59 16.86; H86 -3.12 5.39 16.59", "the saddle": "C61 -0.85 4.36 13.11; C62 -0.84 7.26 13.10; C63 -3.36 8.72 13.10; C70 -3.35 2.92 13.11; C71 -3.35 5.80 13.12; W73 -2.50 4.34 14.51; W74 -2.53 7.29 14.46; W75 -5.04 8.73 14.46; W83 -5.05 5.84 14.46; F85 -2.76 4.78 16.65; H86 -3.24 5.62 16.02", "the path's end": "C61 -0.86 4.36 13.11; C62 -0.84 7.26 13.09; C63 -3.35 8.72 13.11; C70 -3.35 2.92 13.11; C71 -3.34 5.79 13.13; W73 -2.50 4.33 14.61; W74 -2.51 7.29 14.46; W75 -5.05 8.74 14.46; W83 -5.06 5.82 14.46; F85 -2.55 4.41 16.51; H86 -4.19 7.25 15.47"}, "run_times": ["search for the step's paths with the learned potential PET-MAD and D3(BJ) (86 atoms): 1,092 s on 16 vCPUs (AMD EPYC).", "starts for a second search with the learned potential PET-MAD and D3(BJ) (86 atoms): 180 s on 8 vCPUs (AMD EPYC).", "searches for saddles and their ends with a learned potential, and not DFT (86 atoms): 53 s on one shared H100.", "r²SCAN+rVV10 relaxation, with the learned potential PET-MAD choosing the steps, 6 runs (84 to 86 atoms): 129 to 272 s each on 16 vCPUs (AMD EPYC 9755, Intel Xeon, Intel Xeon 6975P-C).", "r²SCAN+rVV10 single point, with a search for lower electronic states, 9 runs (84 to 86 atoms): 519 to 1,323 s each on 16 vCPUs (AMD EPYC 9755, Intel Xeon, Intel Xeon 6975P-C).", "r²SCAN+rVV10 relaxation of a molecule in the DFT code, with the learned potential PET-MAD choosing the steps (2 atoms): 11 s on 8 vCPUs (AMD EPYC).", "r²SCAN+rVV10 single point of a molecule in the DFT code, with a search for lower electronic states (2 atoms): 17 s on 8 vCPUs (AMD EPYC).", "r²SCAN+rVV10 search for saddles and their ends in the DFT code, with the learned potential PET-MAD choosing the steps (86 atoms): 2,468 s on 16 vCPUs (Intel Xeon).", "rev-vdW-DF2 single point, with a search for lower electronic states, 2 runs (84 to 86 atoms): 255 to 381 s each on 16 vCPUs (AMD EPYC, Intel Xeon 6975P-C).", "RPBE single point, with a search for lower electronic states, 2 runs (84 to 86 atoms): 224 to 426 s each on 16 vCPUs (AMD EPYC, AMD EPYC 9755).", "rev-vdW-DF2 single point of a molecule in the DFT code, with a search for lower electronic states (2 atoms): 9 s on 8 vCPUs (AMD EPYC).", "RPBE single point of a molecule in the DFT code, with a search for lower electronic states (2 atoms): 6 s on 8 vCPUs (AMD EPYC).", "rev-vdW-DF2 single points on 3 structures in the DFT code, with a search for lower electronic states (86 atoms): 685 s on 16 vCPUs (Intel Xeon).", "RPBE single points on 3 structures in the DFT code, with a search for lower electronic states (86 atoms): 1,207 s on 16 vCPUs (Intel Xeon).", "r²SCAN+rVV10 force constants by finite differences in the DFT code, 4 runs (84 to 86 atoms): 1,363 to 2,475 s each on 16 vCPUs (Intel Xeon).", "r²SCAN+rVV10 force constants by finite differences in the DFT code (2 atoms): 25 s on 8 vCPUs (AMD EPYC)."]}